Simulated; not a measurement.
{"formula": "Cs5Nb2S4Br9", "space_group": "Immm", "property": "band gap under pressure", "method": {"name": "r²SCAN+rVV10, from cells of slightly less and more volume with the shape and atoms relaxed, at 0 K", "program": "dft", "known_error": "In our tests of r²SCAN on nine mostly stiff crystals without moments, the gap's dE/d ln V was on average 1.0 eV from the measured one and its dE/dP 7 meV per GPa, though a soft crystal's error per GPa can be many times that."}, "notes": ["The remaining notes are on the crystal's structure and ground state.", "The gap in r²SCAN+rVV10 is typically 20 to 30% too narrow, by our tests."], "structure": {"cell": {"a": 7.421, "b": 10.999, "c": 16.465}, "sites": [["Cs", "2a", 0, 0, 0], ["Cs", "8l", 0, 0.2754, 0.3409], ["Nb", "4j", 0.5, 0, 0.4122], ["S", "8n", 0.2389, 0.4085, 0], ["Br", "2b", 0, 0.5, 0.5], ["Br", "8l", 0, 0.2525, 0.1282], ["Br", "8m", 0.2547, 0, 0.2914]], "relaxed_in": "r²SCAN+rVV10", "starting_structure": "a calculated one from the Materials Project"}, "values": {"gap_slope_with_pressure_meV_per_GPa": -86.0, "gap_slope_with_log_volume_eV": 1.36, "least_direct_gap_slope_with_log_volume_eV": 1.36, "hydrostatic_bulk_modulus_GPa": 15.8}, "ground_state": {"method": "r²SCAN+rVV10", "program": "dft", "energy_above_hull_meV_per_atom": 0, "band_gap_eV": 1.98, "magnetic_order": "none"}, "notes_on_the_results": {"notes": ["With 2% less and more volume (steps of 0.02 in ln V), and the shape and atoms relaxed, the pressure changes by +0.33 and −0.30 GPa, which is a bulk modulus of 15.8 GPa. Each 1% of volume changes a by 0.39%, b by 0.23% and c by 0.37%.", "The r²SCAN+rVV10 gap changes by −28 meV when squeezed and by +26 meV when stretched, so dE/d ln V is 1.36 eV and dE/dP is −86.0 meV per GPa.", "The gap stays direct, so the least direct gap has nearly the same slope."]}, "run_times": {"this_property": ["r²SCAN+rVV10 relaxation in a fixed cell, 6 runs (20 atoms, 72 k-points): from 16 s (1 step) to 38 s (5 steps) on 16 vCPUs (AMD EPYC), summing to 2.6 min.", "r²SCAN+rVV10 single point with band energies, 3 runs (20 atoms, bands at 23 k-points): from 12 s (3×3×3 k-mesh) to 14 s (16 k-points) on 16 vCPUs (AMD EPYC), summing to 39 s.", "Together these used 51 vCPU-minutes."]}}